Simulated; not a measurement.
{"formula": "Rh2TiSn", "space_group": "I4/mmm", "property": "relaxed structure and ground state", "method": {"name": "PBEsol", "program": "VASP 6.6.1", "in_general": "The crystal is relaxed with density functional theory in VASP, a plane-wave PAW code, using PBEsol, a GGA functional, with spin. DFT starts from a learned potential's guess (PET-MAD or PET-OMat) where that lies near the starting structure, and from the starting structure too where the guess goes far. A few collinear magnetic orders are tried wherever a moment survives, and the relaxation keeps the starting symmetry unless such an order lowers it. All this is at 0 K, for perfectly ordered crystals, without zero-point energy, spin–orbit coupling, a Hubbard U or long-range dispersion forces. VASP gives the energies, forces and stresses, and our own optimiser moves the atoms and the cell, with the stress corrected for the finite cutoff."}, "structure": {"cell": {"a": 4.086, "c": 7.31}, "sites": [["Rh", "4d", 0, 0.5, 0.25], ["Ti", "2a", 0, 0, 0], ["Sn", "2b", 0, 0, 0.5]], "relaxed_in": "PBEsol", "starting_structure": "a calculated one from the Open Quantum Materials Database", "before_relaxation": {"space_group": "I4/mmm", "cell": {"a": 4.146, "c": 7.364}, "sites": [["Rh", "4d", 0, 0.5, 0.25], ["Ti", "2a", 0, 0, 0], ["Sn", "2b", 0, 0, 0.5]]}}, "values": {"volume_Å3_per_atom": 15.26, "density_g_per_cm3": 10.13, "formation_energy_eV_per_atom": -0.753, "band_gap_eV": 0.0, "magnetic_order": "none"}, "notes_on_the_results": {"notes": ["Relaxed Rh₂TiSn: space group I4/mmm, 4 atoms in the primitive cell, 15.26 Å³ per atom, 10.13 g/cm³", "Neighbours: Rh has 4 Ti at 2.74 Å, 4 Sn at 2.74 Å and 4 Rh at 2.89 Å [cuboctahedron]. Ti has 8 Rh at 2.74 Å and 4 Sn at 2.89 Å [cuboctahedron]. Sn has 8 Rh at 2.74 Å and 4 Ti at 2.89 Å [cuboctahedron].", "Formation energy: −0.753 eV per atom, from fcc Rh (space group Fm-3m), ω-Ti (space group P6/mmm; PBEsol puts this form 14 meV per atom lower than hcp Ti) and white Sn (space group I4_1/amd; PBEsol puts this form 30 meV per atom lower than grey Sn).", "Magnetism: no moments. No lower state came from starting with parallel spins.", "Band gap (PBEsol): none, so it is a metal. The density of states at the Fermi level, averaged over about 0.1 eV, is 0.49 per eV per atom."]}, "run_times": {"this_calculation": ["The learned potential PET-MAD, first guess at the structure, which DFT may not use (4 atoms): 10 s on 4 vCPUs (Intel Xeon).", "VASP, PBEsol single point, 3 runs (4 atoms, light settings): from 14 s (432 k-points) to 31 s (432 k-points, spin-polarised) on 16 vCPUs, summing to 61 s.", "The learned potential PET-OMat, finite-difference Hessian to precondition DFT's relaxation, 2 runs (4 atoms): 7 to 8 s each on 4 vCPUs (Intel Xeon).", "VASP, PBEsol relaxation, 2 runs (4 atoms): 45 s (7×7×7 k-mesh, 3 steps) and 3.1 min (2,025 k-points, 4 steps) on 16 vCPUs.", "VASP, PBEsol single point with band energies (4 atoms, 800 k-points, bands at 199 k-points): 60 s on 16 vCPUs (AMD EPYC).", "Together these used 96 vCPU-minutes."]}}